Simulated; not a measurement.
{"formula": "CsK3Bi2O5", "space_group": "Cm", "property": "refractive index and optical absorption", "method": {"name": "r²SCAN by independent particles, moved to HSE06's gap, without excitons, local fields, phonons or spin–orbit coupling", "program": "dft", "known_error": "In our tests on 54 crystals with direct gaps over 1.2 eV, it missed the refractive index measured below the gap by 3% on average, while Abbe numbers were about a quarter too high, and absorption near the edge was often only half the measured."}, "notes": ["If p, d or f levels of Bi form a band edge, spin–orbit coupling mixes them, which can brighten a weak or forbidden transition, though not one that parity forbids.", "The onsets share the error of HSE06's gap. In our tests on 56 compounds of Tl, Pb or Bi, HSE06 without spin–orbit coupling missed the measured gap by 0.5 eV on average, and was usually too wide.", "Coordinates of k are in the reciprocal axes of the conventional cell.", "The remaining notes are on the crystal's structure and ground state.", "With spin–orbit coupling a gap in r²SCAN is usually too narrow, so it needn't be nearer the real one than the gap without."], "caution": "Some of these results are doubtful; see the notes after them.", "structure": {"cell": {"a": 9.623, "b": 6.714, "c": 8.041, "beta": 99.76}, "sites": [["Cs", "2a", 0, 0, 0], ["K", "2a", 0.0116, 0, 0.5125], ["K", "2a", 0.3381, 0, 0.3802], ["K", "2a", 0.6631, 0, 0.6446], ["Bi", "2a", 0.3642, 0, 0.8364], ["Bi", "2a", 0.6712, 0, 0.2118], ["O", "2a", 0.5813, 0, 0.9498], ["O", "4b", 0.065, 0.2733, 0.2989], ["O", "4b", 0.3799, 0.226, 0.674]], "relaxed_in": "r²SCAN", "starting_structure": "a calculated one from the Open Quantum Materials Database"}, "values": {"refractive_index_at_long_wavelengths": 1.83, "electronic_permittivity": 3.36, "refractive_index_at_589_nm": 1.89, "refractive_index_at_589_nm_by_polarisation": {"along a": 1.84, "perpendicular to the ab plane": 1.91, "along b": 1.93}, "birefringence_at_long_wavelengths": 0.078, "birefringence_at_589_nm": 0.09, "abbe_number": 19, "onset_of_direct_absorption_at_1_per_μm_eV": 4.21, "onset_above_band_gap_eV": 0.26, "onset_of_direct_absorption_at_10_per_μm_eV": 4.29, "direct_absorption_at_589_nm_per_μm": 0, "efficiency_of_an_ideal_solar_cell_0.5_μm_thick_by_direct_absorption_percent": 0.0}, "ground_state": {"method": "r²SCAN", "program": "dft", "energy_above_hull_meV_per_atom": 43, "magnetic_order": "none"}, "notes_on_the_results": {"notes": ["Every transition is moved up by 0.72 eV, which makes the least direct gap 4.21 eV, as in HSE06. The band gap in HSE06 is 3.96 eV, and without phonons nothing is absorbed between the two.", "The transition across r²SCAN's least direct gap, at the zone-boundary point k = (0.5, 0.5, −0.5), is weak: its Kane energy 2|p|²/m is 0.33 eV, as a mean over polarisations. The first transition at that point whose mean Kane energy is 1 eV or more lies 1.67 eV higher. But absorption is strong just above that gap, so the transition across the least direct gap doesn't describe the edge.", "The polarisations' onsets lie close together: their spread, from where one reaches 1 per μm to where all do, is 0.01 eV.", "Up to 11 eV, the mean ε₂, smoothed by 0.1 eV, has peaks of 2.9 at 4.7 eV, 3.7 at 6.9 eV, 3.8 at 7.9 eV and 2.7 at 8.5 eV.", "Spin–orbit coupling, which is left out, narrows the least direct gap by 0.13 eV, and may move the onsets by as much.", "The remaining notes are on the crystal's structure and ground state.", "Without spin–orbit coupling, a wide gap in r²SCAN of an oxide of Bi is typically within about 10% of the measured edge of absorption."]}, "run_times": {"this_property": ["HSE06 single point with band energies (11 atoms, 30 k-points, bands at 5 k-points): 15 s on 16 vCPUs (Intel Xeon).", "r²SCAN single point with independent-particle optics (11 atoms, 72 k-points, 36-point k-mesh for the optics, 96 bands, k·p interpolation between the k-points): 63 s on 4 vCPUs (Intel Xeon).", "r²SCAN single point with independent-particle optics (11 atoms, 72 k-points, 1 k-point for the optics, 22 empty bands): 30 s on 4 vCPUs (Intel Xeon).", "Together these used 10 vCPU-minutes."]}}